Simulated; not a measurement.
{"formula": "Ca2Rh3PdGe4", "space_group": "P-4m2", "property": "relaxed structure and formation energy", "method": {"name": "r²SCAN", "program": "dft", "known_error": "On alloys and other crystals with few anions or none in our tests, it missed measured formation enthalpies by 0.05 eV per atom and volumes by 1.5% on average. Its competing phases and elements may have used any of our builds. Put on one zero, their energies agreed within 0.13 meV per atom in nine of ten, but about one magnetic run in fifty ended in another state."}, "notes": ["A learned potential took the relaxation's first steps, and DFT finished it. No distortion of lower symmetry was looked for, except any that an order of spins or orbitals brings, so the crystal may be unstable against one.", "The hull is built from a list of measured and predicted phases of these elements, in the same method. Most of those were relaxed by a learned potential and then loosely by DFT, which in a few left the potential's cell as it was.", "In our tests the cohesive energies of 22 transition metals missed by 0.4 eV per atom on average, and a compound carries its elements' errors in proportion.", "The states at the Fermi level are averaged over about 0.1 eV.", "A label such as Rh1 counts that element's sites, in the structure's order.", "Our list of phases has no other structure of this formula, so none was compared."], "values": {"formation_energy_eV_per_atom": -0.747, "energy_above_hull_meV_per_atom": 85, "cohesive_energy_eV_per_atom": 4.76, "band_gap_eV": 0.0, "states_at_fermi_level_per_eV_per_atom": 0.62, "unenhanced_sommerfeld_coefficient_mJ_per_K2_per_mol_of_atoms": 1.47, "density_g_per_cm3": 7.25, "volume_Å3_per_atom": 18.0, "magnetic_order": "none", "dimensions_of_bonding": 3, "is_polar": false, "nearest_neighbours_Å": {"Rh–Ge": 2.43, "Pd–Ge": 2.5, "Ca–Rh": 3.21}, "neighbours": {"Ca": "6 Rh (4 at 3.21 and 2 at 3.34 Å), 8 Ge (4 at 3.23 and 4 at 3.26 Å) and 2 Pd at 3.34 Å", "Rh1": "4 Ge at 2.50 Å, 4 Pd at 2.98 Å and 4 Ca at 3.34 Å", "Rh2": "5 Ge (1 at 2.43 and 4 at 2.47 Å) and 4 Ca at 3.21 Å", "Pd": "4 Ge at 2.50 Å, 4 Rh at 2.98 Å and 4 Ca at 3.34 Å", "Ge1 and Ge2": "4 Rh at 2.47 Å, 4 Ge at 2.98 Å and 4 Ca at 3.26 Å [distorted cuboctahedron]", "Ge3": "3 Rh (1 at 2.43 and 2 at 2.50 Å), 2 Pd at 2.50 Å and 4 Ca at 3.23 Å"}, "shortest_distances_of_other_pairs_Å": {"Rh–Rh": 3.95}, "lowest_mixture_of_other_formulas": [{"formula": "CaRh2Ge2", "space_group": "I4/mmm", "share_of_atoms": 0.75, "formation_energy_eV_per_atom": -0.867, "structure_is_from": "the Materials Project"}, {"formula": "CaPd2Ge2", "space_group": "I4/mmm", "share_of_atoms": 0.25, "formation_energy_eV_per_atom": -0.729, "structure_is_from": "the Materials Project"}], "energy_above_that_mixture_meV_per_atom": 85}, "structure": {"cell": {"a": 4.212, "c": 10.147}, "sites": [["Ca", "2g", 0, 0.5, 0.2552], ["Rh", "1a", 0, 0, 0], ["Rh", "2g", 0, 0.5, 0.6278], ["Pd", "1b", 0.5, 0.5, 0], ["Ge", "1c", 0.5, 0.5, 0.5], ["Ge", "1d", 0, 0, 0.5], ["Ge", "2g", 0, 0.5, 0.8675]], "relaxed_in": "r²SCAN", "before_relaxation": {"source": "a calculated one from the Alexandria database", "space_group": "P-4m2", "cell": {"a": 4.285, "c": 10.087}, "sites": [["Ca", "2g", 0, 0.5, 0.2536], ["Rh", "1a", 0, 0, 0], ["Rh", "2g", 0, 0.5, 0.6266], ["Pd", "1b", 0.5, 0.5, 0], ["Ge", "1c", 0.5, 0.5, 0.5], ["Ge", "1d", 0, 0, 0.5], ["Ge", "2g", 0, 0.5, 0.8691]]}}, "notes_on_the_results": {"notes": ["The formation energy is relative to fcc Ca, fcc Rh, fcc Pd (ferromagnetic in r²SCAN, unlike the real metal; the moments lower that metal by about 10 meV per Pd atom) and diamond Ge.", "No lower state came from starting with parallel or opposed spins."]}, "run_times": {"relaxation_and_ground_state": ["The learned potential PET-MAD, first guess at the structure, which DFT may not use (10 atoms): 9 s on 4 vCPUs (AMD EPYC).", "r²SCAN single point, 9 runs (10 atoms): from 8 s (196 k-points, light settings) to 25 s (196 k-points, spin-polarised, light settings) on 4 vCPUs (AMD EPYC), summing to 2.5 min.", "r²SCAN single point, 3 runs (20 atoms, spin-polarised, light settings): from 16 s to 25 s (both of those: 98 k-points) on 16 vCPUs (AMD EPYC), summing to 66 s.", "r²SCAN relaxation (10 atoms, 216 k-points, 6 steps): 37 s on 4 vCPUs (AMD EPYC).", "r²SCAN relaxation (10 atoms, 486 k-points, 5 steps): 12 s on 16 vCPUs (AMD EPYC).", "r²SCAN single point with band energies (10 atoms, 256 k-points, bands at 126 k-points): 14 s on 16 vCPUs (AMD EPYC).", "Together these used 38 vCPU-minutes."]}}